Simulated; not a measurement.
{"formula": "FeCoPd3", "space_group": "P2_1/m", "property": "Bader charges", "method": {"name": "r²SCAN, with Bader's analysis of the density", "program": "our DFT code", "known_error": "In our tests on over 100 crystals, our DFT code's and VASP's mean charges of an element differed by 0.01 e in the median, and by about 0.3 e at most, in perchlorates, where our DFT code's match a calculation with all the electrons."}, "notes": ["A Bader charge is not an oxidation state: in a salt it's usually smaller, and in an alloy it also counts how the atoms share the space.", "Our own script averages the atoms' charges, and gives any maximum of the density on a bond between two like atoms of a non-metal or metalloid to those atoms.", "Electrons between the atoms, as in an electride, count as an atom's unless the density has a maximum there.", "The remaining notes are on the crystal's structure and ground state.", "r²SCAN puts the magnetic metals Cr, Fe and Co too low in energy beside many of their compounds, so one that has been made can seem unstable, most of all where that element is among its competing phases.", "r²SCAN can give a metal moments that are too large, or that the real one lacks, and can choose the wrong order."], "structure": {"cell": {"a": 4.657, "b": 4.366, "c": 7.144, "beta": 108.83}, "sites": [["Fe", "2e", 0.2254, 0.25, 0.2962], ["Co", "2e", 0.613, 0.25, 0.0956], ["Pd", "2e", 0.0435, 0.25, 0.9049], ["Pd", "2e", 0.445, 0.25, 0.709], ["Pd", "2e", 0.8242, 0.25, 0.4894]], "relaxed_in": "r²SCAN", "starting_structure": "a calculated one from the Alexandria database"}, "values": {"mean_charges_e": {"Fe": 0.75, "Co": 0.34, "Pd": -0.36}, "mean_basin_volumes_Å3": {"Fe": 10.7, "Co": 11.2, "Pd": 15.6}}, "ground_state": {"method": "r²SCAN", "program": "our DFT code", "energy_above_hull_meV_per_atom": 62, "magnetic_order": "ferromagnetic"}, "run_times": {"this_property": ["Our DFT code, r²SCAN single point with Bader charges (10 atoms, 640 k-points, spin-polarised): 2.1 min on 16 vCPUs (AMD EPYC)."]}}